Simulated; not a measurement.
{"property": "energy of a planar fault", "host": "Re", "host_structure": "hcp", "fault": "I1 stacking fault on (0 0 0 1)", "condition": "+3% of normal strain", "series": ["The I1 stacking fault on (0 0 0 1) in hcp Re, by normal strain"], "definition": "The energy is the excess over the perfect crystal, for each unit of the fault's area. The strain lies along the normal, with the plane's lattice held. Every functional's energy is at r²SCAN's constant normal stress, and counts the work done against that, which is most of the strain's effect, so their agreement on it says little.", "method": "r²SCAN, with plane waves and PAW, in a periodic cell of 11 atoms with no vacuum, and one fault in its 25 Å. The stacking defines the structure, so none was searched for. The atoms and the cell relaxed along the normal, keeping the threefold symmetry. The plane waves faded out smoothly about a cutoff of 420 eV, with Gaussian smearing of 0.2 eV, and energies are taken to zero width. It was relaxed on 22×22×3 (generalised) k-points, and its energy is on 40×40×5 (generalised). The DFT code's search for lower electronic states ran on each final structure, and included magnetic ones. PBEsol, RPBE and LDA repeated it as single points on r²SCAN's structures, at 330, 330 and 330 eV. The structures were scaled by 0.997 for PBEsol, 1.009 for RPBE and 0.992 for LDA, which brings the pure host to that functional's own volume. There is no spin–orbit coupling, and no vibration or temperature. Neighbours are listed out to 3.34 Å, or to 1.22 times the nearest one's distance if that is more.", "known_errors": "Against measured intrinsic faults in eight fcc metals, three of them from compilations, the median error was 7% (11 mJ/m²) in r²SCAN, 9% in PBEsol and 21% in RPBE. Other stackings weren't checked, nor any hcp metal but Co. Cells half as long again moved 14 faults' energies by 1.2 mJ/m² (0.5%) on average, and at most by 9 (2.5%). A metal's expansion is an estimate, corrected by the finer mesh's stress and a guessed stiffness, and can differ by 0.05 Å from its relaxed structure's. The effect of strain or of carriers hasn't been checked against measurements.", "at_the_fault_r2SCAN": {"energy_for_each_cell_of_the_plane_meV": 16.2, "area_of_that_cell_ang2": 6.59, "on_the_coarser_mesh_mJ_per_m2": 42.5, "expansion_along_the_normal_ang": 0.0, "layers_by_cubic_or_hexagonal_stacking": "hhhhhchhhhh", "nearest_inequivalent_atoms": [{"element": "Re", "height_ang": -4.61, "stacking": "hexagonal", "neighbours_ang": "6 Re at 2.759, 3 Re at 2.764, 3 Re at 2.819", "bader_charge_e": 0.0}, {"element": "Re", "height_ang": -2.28, "stacking": "hexagonal", "neighbours_ang": "6 Re at 2.759, 3 Re at 2.784, 3 Re at 2.819", "bader_charge_e": 0.02}, {"element": "Re", "height_ang": 0.0, "stacking": "cubic", "neighbours_ang": "6 Re at 2.759, 6 Re at 2.784", "bader_charge_e": -0.04}]}, "perfect_crystal_r2SCAN": {"space_group": "P6_3/mmc (194)", "unstrained_cell_to_which_the_indices_refer": {"a_ang": 2.759, "b_ang": 2.759, "c_ang": 4.461, "alpha": 90.0, "beta": 90.0, "gamma": 120.0}, "bulk_modulus_at_fixed_shape_and_sites_GPa": 387, "stress_xx_yy_zz_GPa_tension_positive": [6.1, 6.1, 19.0], "atoms": [{"element": "Re", "neighbours_ang": "6 Re at 2.759, 6 Re at 2.796", "bader_charge_e": 0.0}]}, "structure_r2SCAN": {"space_group": "R-3m (166)", "cell_ang": [[2.759, 0.0, 0.0], [1.379, 2.389, 0.0], [-1.379, 0.796, 25.272]], "atoms_ang": ["Re 0.000 0.000 0.023", "Re 1.379 0.796 2.276", "Re 1.379 2.389 4.618", "Re 1.379 0.796 6.877", "Re 1.379 2.389 9.203", "Re 1.379 0.796 11.487", "Re 0.000 1.593 13.771", "Re 1.379 0.796 16.096", "Re 0.000 1.593 18.356", "Re 1.379 0.796 20.698", "Re 0.000 1.593 22.951"]}, "run_times": ["r²SCAN relaxation of the perfect crystal, in the DFT code (2 atoms): 23 s on 8 vCPUs (AMD EPYC).", "r²SCAN relaxation of a fault, with single points of it and of the perfect crystal, in the DFT code (11 atoms): 208 s on 16 vCPUs (AMD EPYC 9R45).", "PBEsol search for the perfect crystal's volume, in the DFT code (2 atoms): 11 s on 8 vCPUs (AMD EPYC).", "PBEsol single points on r²SCAN's structures, in the DFT code (11 atoms): 129 s on 16 vCPUs (Intel Xeon 6975P-C).", "RPBE search for the perfect crystal's volume, in the DFT code (2 atoms): 14 s on 8 vCPUs (AMD EPYC).", "RPBE single points on r²SCAN's structures, in the DFT code (11 atoms): 183 s on 16 vCPUs (Intel Xeon Platinum 8488C).", "LDA search for the perfect crystal's volume, in the DFT code (2 atoms): 24 s on 8 vCPUs (Intel Xeon).", "LDA single points on r²SCAN's structures, in the DFT code (11 atoms): 128 s on 16 vCPUs (Intel Xeon 6975P-C)."]}